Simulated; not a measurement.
{"formula": "CuZn2TeO6", "space_group": "P2_1/c", "property": "electronic permittivity and Born charges", "method": {"name": "HSE06 perturbation theory, with the ions held, on the structure from r²SCAN, in its magnetic order and averaged over that order's domains", "program": "dft", "known_error": "In our tests of HSE06 on 15 magnetic insulators, beside four in which it gave no value or didn't finish, the electronic permittivity was typically 6% from the measured one, and no crystal's mean error was much over 10%, except in two compounds of Eu, whose values were 20 and 51% too high."}, "notes": ["The indices and the reflectance, at normal incidence, hold well below the gap and above the vibrations, and the polarisability is by Clausius and Mossotti's relation. A single permittivity is a mean over directions, and the single index and the reflectance follow from the mean electronic permittivity. The principal indices are listed lowest first, and the birefringence is their spread.", "Tensors have x along a and y in the plane of a and b, and a Born tensor is that of the atom at its site's listed position, with a row for each direction of the field. An element's sites are numbered in the structure's order.", "The structure's stability wasn't tested in HSE06.", "The values leave out spin–orbit coupling.", "The remaining notes are on the crystal's structure and ground state.", "r²SCAN can choose the wrong magnetic order, or give one to a crystal that really has none."], "caution": "Some of these results are doubtful; see the notes after them.", "values": {"electronic_permittivity": 4.18, "refractive_index": 2.04, "principal_refractive_indices": [1.983, 2.068, 2.081], "birefringence": 0.098, "reflectance_below_the_gap": 0.118, "electronic_polarisability_Å3_per_formula_unit": 13.2, "electronic_permittivity_tensor": [[4.3, 0, 0.11], [0, 4.28, 0], [0.11, 0, 3.97]], "born_charges_e": [{"site": "Cu", "mean": 2.2, "tensor": [[2.38, -0.18, 0.63], [0.15, 2.55, 0.1], [0.33, 0.13, 1.66]]}, {"site": "Zn", "mean": 2.4, "tensor": [[2.35, -0.03, -0.06], [-0.16, 2.4, 0.02], [0.03, 0.22, 2.44]]}, {"site": "Te", "mean": 5.25, "tensor": [[5.55, -0.46, -0.52], [0.12, 5.25, -0.07], [-0.08, 0.05, 4.97]]}, {"site": "O1", "mean": -2.04, "tensor": [[-2.01, -0.07, -0.26], [-0.21, -1.86, 0.3], [-0.29, 0.34, -2.26]]}, {"site": "O2", "mean": -2.01, "tensor": [[-2.23, 0.52, 0.14], [0.65, -2.14, -0.03], [0.09, 0.11, -1.65]]}, {"site": "O3", "mean": -2.07, "tensor": [[-2.07, -0.38, 0.12], [-0.39, -2.29, 0.37], [0.05, 0.35, -1.84]]}]}, "structure": {"cell": {"a": 4.964, "b": 5.069, "c": 9.835, "beta": 120.05}, "sites": [["Cu", "2a", 0, 0, 0], ["Zn", "4e", 0.252, 0.0357, 0.7349], ["Te", "2d", 0.5, 0, 0.5], ["O", "4e", 0.1561, 0.1138, 0.3031], ["O", "4e", 0.2362, 0.6925, 0.0542], ["O", "4e", 0.4185, 0.2059, 0.1053]], "relaxed_in": "r²SCAN", "starting_structure": "a calculated one from the Alexandria database"}, "ground_state": {"method": "r²SCAN", "program": "dft", "energy_above_hull_meV_per_atom": 33, "magnetic_order": "antiferromagnetic"}, "notes_on_the_results": {"notes": ["Those differ slightly, which adds to the error of any difference between the runs, and can by itself fail a check.", "The field's k-mesh was a little too coarse. So HSE06's response is corrected by half of the change that PBEsol+U shows from that mesh to a converged one, since HSE06's electronic permittivity changed by about that share in our tests. Uncorrected, the mean electronic permittivity is 4.13.", "The remaining notes are on the crystal's structure and ground state.", "Without a U, the gap in r²SCAN of a compound with moments on an open d shell can be several times too narrow."]}, "run_times": {"this_property": ["HSE06 single point (40 atoms, 12 k-points, spin-polarised): 1.8 min on 16 vCPUs (Intel Xeon).", "HSE06 DFPT permittivity and Born charges with their ground state (40 atoms, 12 k-points, spin-polarised): 67 min on 32 vCPUs (Intel Xeon).", "PBEsol+U single point, 2 runs (40 atoms, 24 k-points, spin-polarised): 50 to 52 s each on 4 vCPUs (Intel Xeon).", "PBEsol+U single point (40 atoms, 96 k-points, spin-polarised): 70 s on 16 vCPUs (Intel Xeon).", "PBEsol+U search for the lowest filling of the orbitals (40 atoms, 6 k-points, spin-polarised, light settings): 56 s on 4 vCPUs (Intel Xeon).", "PBEsol+U single point with band energies, 2 runs (40 atoms, 96 k-points, spin-polarised): 85 s (bands at 16 k-points) and 2.4 min (bands at 68 k-points) on 16 vCPUs (Intel Xeon).", "PBEsol+U DFPT permittivity and Born charges with their ground state (40 atoms, 12 k-points, spin-polarised): 11 min on 16 vCPUs (Intel Xeon).", "PBEsol+U DFPT permittivity and Born charges with their ground state (40 atoms, 32 k-points, further k-points of its own for the field's response, spin-polarised): 8.5 min on 16 vCPUs (Intel Xeon).", "Together these used 43 vCPU-hours."]}}